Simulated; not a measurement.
{"what": "The passage of one Se atom through monolayer h-BN with no defect.", "series": ["Non-metal atoms through monolayer h-BN with no defect (the atom changes)", "Se atoms through openings in monolayer h-BN (the opening changes)", "Se atoms through sheets with no defect (the sheet changes)"], "method": "Plane-wave PAW DFT in VASP 6.6.1, with Gaussian smearing of 0.01 eV, and a correction of the energy for the cell's dipole. Structures, and every value that names no other method, are from r²SCAN+rVV10 on Γ alone, at its own lattice constant. Structures, paths and vibrations are on quicker settings (450 eV, coarser grids and softer datasets), and the values under energies are single points at 500 eV. At each minimum and top the next lower total moment was tried too. So was the next higher, if the free guest and the empty sheet have that much, if moments were opposed, or if the gap for turning a spin was under 1.2 eV. Where a low-lying state had two or more unpaired electrons on separate atoms, one start with those opposed was tried as well. The values of HSE06+D3(BJ), rev-vdW-DF2, RPBE+D3(0) are single points at those structures, from r²SCAN+rVV10's lowest spin state and any of another total within 0.4 eV, and not their own minima or saddles. D3 is added by the library dftd3, with no three-body term. The periodic cell is neutral, with one guest, and the sheet free-standing, with no substrate or field. Spin is collinear, with no spin–orbit coupling. Energies are static, with no zero-point or thermal terms, except where they say so.", "search": "The learned potential PET-MAD-S 1.6 proposed the structures: it dropped the atom on up to ten spots of each face (or of one, where they're alike) and put it at 16 random places in the sheet, all within 2.3 Å of the cell's middle, and relaxed 2 ways through, of which 1 had its minima relaxed in DFT. The minima and tops given here were then relaxed in r²SCAN+rVV10, with every atom free and the cell fixed, by our own optimiser. A hop's images were roughly relaxed across it, each with a spring to its proposed place, and its saddle was then converged with no spring. A saddle's order was tested only in the guest's own vibrations. The atom was also dropped on any of the usual sites that those lacked in r²SCAN+rVV10 itself, and straight over the potential's best landing if that lay within the sheet and no other drop had reached it. The path is the lowest over all those hops, which may be joined through copies by symmetry. Hops that looked far lower than the highest weren't climbed. No path was tried on which the atom stays behind in place of one of the sheet's, or carries one away, so a lower route may exist.", "lab_check": "This kind missed its only measured barrier: r²SCAN+rVV10 gives 4.2 eV for H through flat graphene, four times the 1.0 eV that one lab infers for it (Sun et al., arXiv:1912.09220), perhaps of another process. H's binding to graphene is within 3% of a value inferred from its lifetime on graphite, and Si's bond in graphene's vacancy within 4% of its imaged length. Six of seven observed sites or moments are right. The exception is H on h-BN, which is seen on B in a thin film, and here rests unbonded. Nothing is checked for the chalcogenides, or for a barrier at a defect.", "known_errors": "The search can miss a lower path or minimum. Two random cases that were searched again, harder and from another seed, gave the same within 1 meV, which is too few to say how often. The cell's size is still untested for atoms. The other functionals are at the main one's lattice constant, so part of their spread is strain. In graphene and h-BN, RPBE gains about 0.8 eV for each Å by which the sheet's bonds lengthen in all, which can be most of a low barrier, and rev-vdW-DF2 a third of that. ", "definitions": "A minimum counts if the guest has pulled none of the sheet's atoms from its place, or else only where no other was found. A landing is the lowest such one that an atom dropped from that side relaxed into, which can lie within the sheet, or any lower one on the paths at over 0.5 Å from the middle on that side, if the way from there has the same top. A barrier is the path's top over that landing, so it leaves out the energy to get away again afterwards. The binding energy is the free atom's and the empty sheet's, less that of the deepest minimum that counts, which needn't lie on the path. A height is over the sheet's middle plane, as that lies about the atom. ", "empty_sheet": {"cell": "B36N36", "lattice_constant_A": 2.498, "faces_are_alike": true, "widest_straight_channel_radius_to_the_nuclei_A": 1.44, "buckling_A": 0.01, "cell_moment_muB": 0, "gap_between_the_cells_levels_at_Γ_eV": {"r²SCAN+rVV10": 5.18, "HSE06+D3(BJ)": 5.65}}, "free_atom_moment_muB": {"r²SCAN+rVV10": 2.0, "HSE06+D3(BJ)": 2.0, "rev-vdW-DF2": 2.0, "RPBE+D3(0)": 2.0}, "outcome": "In r²SCAN+rVV10 the top lies 7.4 eV over the free atom, so a landed atom leaves the sheet more easily than it passes, unless leaving has as high a barrier, which wasn't calculated.", "energies": {"barrier_from_above_eV": {"r²SCAN+rVV10": 7.81, "HSE06+D3(BJ)": 8.1, "rev-vdW-DF2": 7.41, "RPBE+D3(0)": 7.04}, "binding_energy_eV": {"r²SCAN+rVV10": 0.45, "HSE06+D3(BJ)": 0.48, "rev-vdW-DF2": 0.67, "RPBE+D3(0)": 0.41}, "top_over_the_free_atom_eV": {"r²SCAN+rVV10": 7.37, "HSE06+D3(BJ)": 7.62, "rev-vdW-DF2": 6.74, "RPBE+D3(0)": 6.63}}, "agreement": {"barrier_from_above": "The 4 functionals span 1.06 eV (14% of r²SCAN+rVV10's value), and agree on the sign.", "binding_energy": "The 4 functionals span 0.26 eV (58% of r²SCAN+rVV10's value), and agree on the sign.", "top_over_the_free_atom": "The 4 functionals span 0.99 eV (13% of r²SCAN+rVV10's value), and agree on the sign."}, "the_guest's_vibrations_per_cm": {"about": "Harmonic, and negative where imaginary. The sheet is held still, so the top's lowest, which is taken as the one along the path, can be real. Those under about 100, or 200 for H, are within the noise.", "at_the_landing_from_above": [74, 76, 204], "at_the_top": [-88, 295, 345]}, "what_zero_point_energy_would_add_to_the_barrier_eV": 0.02, "rates": {"about": "Passages a second of an atom at the upper landing, by harmonic transition-state theory with no tunnelling: the prefactor times exp(−barrier/kT). The prefactor has only the guest's own vibrations and zero-point energy, with the sheet held still and soft or imaginary modes taken as at least 50 cm⁻¹, so it's rough, by a factor of ten or more. It leaves out getting away on the far side, and the atom's leaving, pairing or etching the sheet by easier ways.", "at_25_C": {"log10_of_the_prefactor_per_s": 11.5, "log10_of_the_rate_per_s": {"r²SCAN+rVV10": -120.6, "HSE06+D3(BJ)": -125.5, "rev-vdW-DF2": -113.8, "RPBE+D3(0)": -107.5}, "spread_in_decades": 17.9}, "at_400_C": {"log10_of_the_prefactor_per_s": 11.5, "log10_of_the_rate_per_s": {"r²SCAN+rVV10": -47.0, "HSE06+D3(BJ)": -49.1, "rev-vdW-DF2": -44.0, "RPBE+D3(0)": -41.2}, "spread_in_decades": 7.9}}, "landing_from_above": {"height_A": 2.16, "nearest_neighbours_A": {"N": [2.04]}, "moment_in_the_guest's_paw_sphere_muB": 0.0, "guest_bader_charge_e": -0.2, "largest_move_of_a_sheet_atom_A": 0.34, "cell_moment_muB": 0, "gap_between_the_cells_levels_at_Γ_eV": {"r²SCAN+rVV10": 2.69, "HSE06+D3(BJ)": 3.61}}, "top_of_the_path": {"height_A": -0.24, "nearest_neighbours_A": {"N": [1.86], "B": [1.93, 2.03]}, "moment_in_the_guest's_paw_sphere_muB": 0.0, "guest_bader_charge_e": -0.2, "largest_move_of_a_sheet_atom_A": 2.59, "sheet_bonds_opened": ["B–N from 1.44 to 3.48 Å", "B–N from 1.44 to 3.54 Å"], "cell_moment_muB": 0, "gap_between_the_cells_levels_at_Γ_eV": {"r²SCAN+rVV10": 3.7, "HSE06+D3(BJ)": 4.4}, "energy_of_deforming_the_sheet_alone_eV": 11.94}, "path": {"about": "From above to below, in r²SCAN+rVV10 on the quicker settings. Energies count from the landing from above, and the images' include the smearing's entropy. Images are only roughly relaxed, on springs, and can lie a few per cent over a saddle. Of two humps in a hop that mirror each other only one was climbed.", "steps": [{"minimum_eV": 0.0, "height_A": 2.16, "nearest_neighbours_A": {"N": [2.04]}}, {"hop": "climbed", "top_eV": 7.76, "images_height_A": [2.16, 2.07, 2.02, 1.84, 1.55, 0.99, 0.36, -0.24, -0.79, -1.1, -1.27, -1.4, -1.62, -1.82, -2.14, -2.23, -2.21, -2.16], "images_eV": [0.0, 0.3, 2.49, 5.13, 5.6, 6.7, 7.51, 7.76, 7.36, 6.92, 6.7, 6.65, 7.06, 4.94, 2.0, 0.5, 0.12, 0.0], "images_cell_moment_muB": [0.0, 0.0, 2.0, 0.0, 0.0, 0.0, 0.0, 0.0, 0.0, 0.0, 0.0, 0.0, 0.0, 0.0, 0.0, 0.0, 0.0, 0.0], "its_dips_relaxed": [{"minimum_eV": 6.58, "height_A": -1.39, "nearest_neighbours_A": {"N": [1.89], "B": [1.94, 2.13]}}]}, {"minimum_eV": 0.0, "height_A": -2.16, "nearest_neighbours_A": {"N": [2.04]}}]}, "structures": {"about": "Cartesian positions in Å, from r²SCAN+rVV10, of the guest and then of 24 of the sheet's atoms about its way.", "cell": [[14.99, 0.0, 0.0], [-7.495, 12.982, 0.0], [0.0, 0.0, 14.0]], "empty": ["B 0.00 1.44 0.00", "N 1.25 0.72 0.00", "B -1.25 3.61 0.00", "N 0.00 2.88 0.00", "N -1.25 5.05 0.00", "B 1.25 -0.72 0.00", "N 2.50 -1.44 0.00", "B 2.50 1.44 0.00", "N 3.75 0.72 0.00", "B 1.25 3.61 0.00", "N 2.50 2.88 0.00", "N 1.25 5.05 0.00", "B 3.75 -0.72 0.00", "N -3.75 0.72 0.00", "B -2.50 -2.88 0.00", "B -3.75 -0.72 0.00", "N -2.50 -1.44 0.00", "B -2.50 1.44 0.00", "N -1.25 0.72 0.00", "B -3.75 3.61 -0.01", "N -2.50 2.88 0.00", "B 0.00 -2.88 0.00", "B -1.25 -0.72 0.00", "N 0.00 -1.44 0.00"], "landing_from_above": ["Se -1.25 0.72 2.38", "B 0.04 1.46 0.21", "N 1.25 0.72 0.08", "B -1.25 3.61 0.06", "N 0.00 2.89 0.07", "N -1.25 5.05 -0.01", "B 1.25 -0.72 0.06", "N 2.50 -1.44 0.00", "B 2.50 1.44 0.02", "N 3.75 0.72 -0.02", "B 1.25 3.61 0.02", "N 2.50 2.89 0.01", "N 1.25 5.05 -0.02", "B 3.75 -0.72 -0.02", "N -3.75 0.72 0.07", "B -2.50 -2.89 0.02", "B -3.75 -0.72 0.06", "N -2.50 -1.45 0.07", "B -2.54 1.46 0.20", "N -1.25 0.72 0.34", "B -3.75 3.61 0.01", "N -2.50 2.89 0.07", "B 0.00 -2.89 0.02", "B -1.25 -0.77 0.20", "N 0.00 -1.45 0.08"], "top_of_the_path": ["Se -0.82 1.69 -0.72", "B 0.23 0.48 -1.97", "N 1.52 0.43 -1.39", "B -1.32 3.76 0.70", "N -0.13 3.06 0.33", "N -1.27 5.17 0.83", "B 1.38 -0.91 -0.74", "N 2.55 -1.48 -0.16", "B 2.49 1.38 -0.73", "N 3.74 0.72 -0.37", "B 1.16 3.62 0.03", "N 2.36 2.84 -0.41", "N 1.21 5.07 0.24", "B 3.77 -0.72 -0.17", "N -3.70 0.82 -0.13", "B -2.49 -2.86 -0.35", "B -3.66 -0.65 -0.40", "N -2.46 -1.43 -0.71", "B -2.60 1.73 0.03", "N -0.87 -0.17 -2.41", "B -3.83 3.69 0.68", "N -2.57 3.00 0.70", "B 0.03 -2.92 -0.17", "B -1.13 -1.03 -1.29", "N 0.09 -1.57 -0.64"]}, "run_times": ["r²SCAN+rVV10 relaxations of the perfect sheet's unit in VASP, at eight lattice constants (2 atoms): 412 s on 8 vCPUs (AMD EPYC).", "r²SCAN+rVV10 relaxation in VASP, with any trials of other spin states, 9 runs (72 to 73 atoms): 275 to 12,048 s each on 16 vCPUs (AMD EPYC, Intel Xeon).", "a search for resting places and paths, by the learned potential PET-MAD-S 1.6 (73 atoms): 585 s on 8 vCPUs (Intel Xeon).", "r²SCAN+rVV10 relaxation of one image across its path, in VASP, 16 runs (73 atoms): 422 to 2,854 s each on 16 vCPUs (AMD EPYC).", "r²SCAN+rVV10 search for a saddle in VASP, with the guest's vibrations and any trials of other spin states there (73 atoms): 1,091 s on 16 vCPUs (AMD EPYC).", "single points in VASP, with any trials of other spin states, by r²SCAN+rVV10, rev-vdW-DF2, RPBE+D3(0), 3 runs (72 to 73 atoms): 446 to 986 s each on 16 vCPUs (AMD EPYC).", "single points in VASP, with any trials of other spin states, by r²SCAN+rVV10, HSE06+D3(BJ), 3 runs (72 to 73 atoms): 591 to 751 s each on 32 vCPUs (AMD EPYC, Intel Xeon).", "single points in VASP, with any trials of other spin states, by r²SCAN+rVV10 (72 atoms): 245 s on 16 vCPUs (Intel Xeon).", "the guest's vibrations by finite differences, in r²SCAN+rVV10, in VASP (73 atoms): 301 s on 16 vCPUs (AMD EPYC).", "single points in VASP, with any trials of other spin states, by r²SCAN+rVV10, rev-vdW-DF2, RPBE+D3(0) (1 atoms): 380 s on 8 vCPUs (AMD EPYC).", "single points in VASP, with any trials of other spin states, by r²SCAN+rVV10, HSE06+D3(BJ) (1 atoms): 263 s on 8 vCPUs (AMD EPYC).", "single points in VASP, with any trials of other spin states, by r²SCAN+rVV10 (1 atoms): 141 s on 8 vCPUs (AMD EPYC)."]}